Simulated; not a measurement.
{"formula": "Zr3GaC", "space_group": "Cmcm", "property": "surface energy and work function", "of": {"face": "(0 1 0)", "termination": "half a plane of Ga, with 2 Zr at 1.38 Å beneath it as cut"}, "method": {"name": "r²SCAN on a slab", "program": "dft", "known_error": "In our r²SCAN tests, work functions were 0.2 eV too low on average and up to 0.7 (37 faces of 16 crystals), and five elements' mean surface energies within 21% of measurement; compounds' are untested."}, "notes": ["The surface stress is rough: in our test on one face of a metal, it went from 0.8 to 1.9 N/m with the mesh and the thickness.", "The cut leaves half of one plane on each side, and a face that ends in a whole plane can have very different values.", "The cut breaks 32.4 Zr–Ga (2.88 to 3.48 Å) and 12.9 Zr–Zr (3.40 Å) bonds per nm², for the two new faces together.", "The slab is bare and stoichiometric. A learned potential (PET-OMat) chose its cut and starting positions, from which r²SCAN relaxed it. A reconstruction may have been missed, and no other thickness was tried."], "values": {"surface_energy_J_per_m2": 1.9, "work_function_eV": 3.9, "tensile_surface_stress_averaged_over_directions_N_per_m": 1.8, "outer_atoms_move_out_from_slab_middle_A": {"Ga": -0.22}}, "structure": {"cell": {"a": 3.424, "b": 11.528, "c": 9.026}, "sites": [["Zr", "4c", 0, 0.0501, 0.25], ["Zr", "8f", 0, 0.3718, 0.0472], ["Ga", "4c", 0, 0.7479, 0.25], ["C", "4a", 0, 0, 0]], "relaxed_in": "r²SCAN", "starting_structure": "a calculated one from the Alexandria database", "slab": {"atoms": 30, "thickness_A": 17.3, "surface_cell": {"a": 3.42, "b": 9.03, "gamma": 90.0}}}, "ground_state": {"method": "r²SCAN", "program": "dft", "energy_above_hull_meV_per_atom": 0, "magnetic_order": "none"}, "notes_on_the_results": {"notes": ["Another cut of this face gives 2.01 J/m², as the mean of its two sides."]}, "run_times": {"this_property": ["The learned potential PET-OMat, first guess at the structure, which DFT may not use (10 atoms): 7 s on 4 vCPUs (AMD EPYC).", "The learned potential PET-OMat, screening and relaxations of candidate slabs, 3 runs (at most 112 atoms): from 36 s (1 face) to 2.3 min (14 faces) on 16 vCPUs, summing to 3.6 min.", "r²SCAN relaxation in a fixed cell (30 atoms, 33 k-points, cell with vacuum, 5 steps): 2.9 min on 4 vCPUs (Intel Xeon Platinum 8488C).", "r²SCAN relaxation in a fixed cell, 2 runs (30 atoms, 44 k-points, cell with vacuum): 35 s (4 steps) and 77 s (6 steps) on 16 vCPUs.", "r²SCAN single point, 2 runs (30 atoms, cell with vacuum): 27 s (64 k-points) and 44 s (96 k-points) on 16 vCPUs (AMD EPYC).", "r²SCAN single point, 4 runs: from 44 s (10 atoms, 1,152 k-points) to 2.1 min (30 atoms, 96 k-points, cell with vacuum) on 4 vCPUs, summing to 5.0 min.", "r²SCAN relaxation in a fixed cell (20 atoms, 66 k-points, cell with vacuum, 5 steps): 51 s on 16 vCPUs (Intel Xeon).", "r²SCAN single point (20 atoms, 144 k-points, cell with vacuum): 50 s on 16 vCPUs (Intel Xeon).", "Together these used 2.8 vCPU-hours.", "These runs were for 4 cuts of its faces together."]}}